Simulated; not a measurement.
{"formula": "RbZn2(HPO4)(PO4)", "space_group": "P-1", "property": "point defect", "of": {"defect": "Rb vacancy"}, "method": {"name": "DD-RSH-CAM supercell at one k-point, with the atoms held where r²SCAN left them after a search in PBEsol, and corrected for its size", "program": "VASP 6.6.1, with our DFT code for the band gap and the permittivities, and pydefect 0.10.1 for the correction"}, "notes": ["Charges from +1 to −1 were calculated, in a supercell of 84 atoms whose images lie 11.4 Å apart. There, at one mean-value k-point, away from Γ, VASP relaxed five defect structures with PBEsol, and then, with r²SCAN, the best at each charge that the defect held. A relaxation stops, often at its first step in the second functional, once it is predicted to gain under 4 meV more in the first or 8 meV in the second, and that gain is counted. One that runs out of steps may have up to 50 meV left. The size correction (after Kumagai and Oba) uses a static permittivity of 5.0 to 5.9 by axis.", "In our tests on nine oxides of Zn, Cd or main-group metals, DD-RSH-CAM's gap was always wider than the measured one, by 0.7 eV on average. So this gap may be too wide, and levels may lie nearer one edge or both than is given.", "The remaining notes are on the crystal's structure and ground state.", "The gap in r²SCAN is typically 20 to 30% too narrow, by our tests."], "caution": "Some of these results are doubtful; see the notes after them.", "structure": {"cell": {"a": 5.237, "b": 8.87, "c": 9.76, "alpha": 75.36, "beta": 77.3, "gamma": 73.74}, "sites": [["Rb", "2i", 0.2079, 0.2064, 0.3213], ["Zn", "2i", 0.1144, 0.1166, 0.7734], ["Zn", "2i", 0.3094, 0.3887, 0.8883], ["H", "2i", 0.44, 0.5797, 0.5963], ["P", "2i", 0.17, 0.7443, 0.9506], ["P", "2i", 0.3876, 0.7471, 0.3862], ["O", "2i", 0.0282, 0.2686, 0.9021], ["O", "2i", 0.0706, 0.9046, 0.8528], ["O", "2i", 0.0849, 0.7971, 0.3863], ["O", "2i", 0.1475, 0.6116, 0.8823], ["O", "2i", 0.4285, 0.6951, 0.5493], ["O", "2i", 0.4557, 0.7265, 0.9757], ["O", "2i", 0.4732, 0.3983, 0.6844], ["O", "2i", 0.4834, 0.1119, 0.6801]], "relaxed_in": "r²SCAN", "starting_structure": "a measured one from the Crystallography Open Database"}, "values": {"host_band_gap_eV": 9.15, "stable_charges": [0, -1], "further_charges_may_be_stable": true, "transition_levels": [{"charges": "0/-1", "above_valence_band_eV": 2.79, "below_conduction_band_eV": 6.36}]}, "ground_state": {"method": "r²SCAN", "program": "our DFT code", "energy_above_hull_meV_per_atom": 0, "magnetic_order": "none"}, "notes_on_the_results": {"notes": ["VASP then ran DD-RSH-CAM on three of the defect's structures and on the perfect cell, with the atoms held. Those are the states that were stable in r²SCAN or might become so, and the hybrid hasn't tested any other charge. The valence-band top is the perfect cell's highest level, moved by r²SCAN's step from its k-point to the true top, and the gap of 9.1 eV is DD-RSH-CAM's by our DFT code. DD-RSH-CAM's share of exact exchange falls from 100% at short range to 42% at long range, which is the inverse of the crystal's electronic permittivity, and is half way between at 0.4 Å.", "As the Fermi level rises through the gap, the defect's charge goes from 0 to −1. (0/−1) lies 2.79 eV above the valence-band top and 6.36 eV below the conduction-band bottom. No positive state was found to be stable in the gap (but no starting structure put a second hole into the first one's distortion).", "Counting from the valence-band top, the study from r²SCAN's energies, in HSE06's gap of 6.0 eV, has (0/−1) at 1.63 eV. That puts (0/−1) 4.33 eV below HSE06's conduction-band bottom. That study's energy at a charge of 0 isn't plain r²SCAN's, whose self-interaction tends to spread a carrier. The trapped hole's energy is taken from its orbital, as calculated in the same structure without that carrier.", "At a charge of −1, its 7 nearest O (at first 2.84 to 3.25 Å away) move about 0.05 Å outwards, and its 2 nearest H (at first 3.32 to 3.42 Å away) move about 0.05 Å inwards. At a charge of 0, with one unpaired electron and 75% of the atoms' spin on one O, its 7 nearest O (at first 2.84 to 3.25 Å away) move by up to 0.3 Å outwards, and its 2 nearest H (at first 3.32 to 3.42 Å away) move about 0.05 Å inwards.", "At a charge of 0, DD-RSH-CAM leaves a force of 3.2 eV/Å, net of any in the perfect cell, on an atom, so that state might gain up to some tenths of an eV by relaxing. With self-interaction taken out, the study in r²SCAN traps a hole 1.63 eV from the valence-band top, at a charge of 0. Methods can differ by half an eV or more on such a carrier, even on one structure."], "on_the_method": {"known_error": "This sort of defect wasn't checked systematically, but donors' levels deeper than 0.1 eV were 0.4 eV from measured ones on average, and anion vacancies' 0.2 eV."}}, "run_times": {"this_property": ["Our DFT code, r²SCAN DFPT permittivity and Born charges with their ground state (28 atoms, 24 k-points, further k-points of its own for the field's response): 36 s on 16 vCPUs (Intel Xeon).", "Our DFT code, RPA@r²SCAN dielectric matrix at one q-point with its ground state (28 atoms, 2 k-points, 1,734 empty bands, 150 eV screening cutoff): 86 s on 16 vCPUs (Intel Xeon).", "Our DFT code, DD-RSH-CAM single point (28 atoms, 18 k-points): 2.4 min on 16 vCPUs (AMD EPYC).", "Our DFT code, DD-RSH-CAM's screened stand-in single point with band energies (28 atoms, 18 k-points, bands at 1 k-point): 2.8 min on 16 vCPUs (AMD EPYC).", "Our DFT code, r²SCAN single point (28 atoms, 24 k-points): 17 s on 4 vCPUs (AMD EPYC).", "Our DFT code, HSE06 single point with band energies (28 atoms, 18 k-points, bands at 1 k-point): 3.2 min on 16 vCPUs (AMD EPYC).", "Our DFT code, r²SCAN single point with band energies (28 atoms, 56 k-points, bands at 4 k-points): 9 s on 16 vCPUs (AMD EPYC).", "Our DFT code, r²SCAN DFPT Γ-point phonons, permittivity and Born charges with their ground state (28 atoms, 24 k-points, further k-points of its own for the field's response): 86 s on 16 vCPUs (AMD EPYC).", "pydefect, finite-size charge corrections, 14 runs: 2 to 3 s each on 4 vCPUs (AMD EPYC), summing to 38 s.", "Its runs, timed or not, include those on the perfect crystal, and the semilocal search for the defect's structures."]}}